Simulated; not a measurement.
{"formula": "Pt3I8", "space_group": "P4_12_12", "property": "Bader charges", "method": {"name": "r²SCAN+rVV10, with Bader's analysis of the density", "program": "our DFT code", "known_error": "In our tests on over 100 crystals, our DFT code's and VASP's mean charges of an element differed by 0.01 e in the median, and by about 0.3 e at most, in perchlorates, where our DFT code's match a calculation with all the electrons."}, "notes": ["Sites are numbered by element in the order of the structure's list, and are given only where an element's atoms differ by 0.05 e or more.", "A Bader charge is not an oxidation state: in a salt it's usually smaller, and in an alloy it also counts how the atoms share the space.", "Our own script averages the atoms' charges, and gives any maximum of the density on a bond between two like atoms of a non-metal or metalloid to those atoms.", "The values leave out spin–orbit coupling.", "The remaining notes are on the crystal's structure and ground state.", "With spin–orbit coupling a gap in r²SCAN+rVV10 is usually too narrow, so it needn't be nearer the real one than the gap without."], "caution": "The crystal's structure or ground state is in some doubt; see the notes after the results.", "values": {"mean_charges_e": {"Pt": 0.01, "I": 0.0}, "charges_of_unlike_sites_e": {"I1": 0.03, "I2": -0.21, "I3": 0.09, "I4": 0.08}, "mean_basin_volumes_Å3": {"Pt": 20.2, "I": 38.0}}, "structure": {"cell": {"a": 11.653, "c": 10.733}, "sites": [["Pt", "4a", 0.1237, 0.1237, 0], ["Pt", "8b", 0.1245, 0.3709, 0.7563], ["I", "8b", 0.0984, 0.3753, 0.5129], ["I", "8b", 0.1091, 0.8746, 0.5235], ["I", "8b", 0.1169, 0.1449, 0.7541], ["I", "8b", 0.1278, 0.3575, -0.0003]], "relaxed_in": "r²SCAN+rVV10", "starting_structure": "a calculated one from the Materials Project"}, "ground_state": {"method": "r²SCAN+rVV10", "program": "our DFT code", "energy_above_hull_meV_per_atom": 0, "magnetic_order": "none"}, "notes_on_the_results": {"notes": ["The remaining notes are on the crystal's structure and ground state.", "The ground state's band edges weren't searched for again with spin–orbit coupling, so its gap with that may be too wide.", "In our tests on compounds of Rh, Ir, Pd, Pt or Au with oxygen or a halogen, so narrow a gap in r²SCAN+rVV10 was typically 45 to 65% narrower than HSE06's, which may itself be too wide."]}, "run_times": {"this_property": ["Our DFT code, r²SCAN+rVV10 single point with Bader charges (44 atoms, 36 k-points): 1.9 min on 16 vCPUs (Intel Xeon)."]}}